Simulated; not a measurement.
{"formula": "Pb2CdTeO6", "space_group": "C2/c", "property": "electric field gradients and quadrupole couplings", "method": {"name": "r²SCAN", "program": "dft", "known_error": "In our tests on 74 crystals, 83 quadrupole couplings of various elements lay typically 10% from the measured ones, and within 25% four times in five, though small ones can be far off."}, "notes": ["The gradients are for atoms at rest. Vzz is the tensor's principal value of largest size. A coupling is the size of eQVzz/h, for the isotope's tabulated quadrupole moment Q (Stone, IAEA, INDC(NDS)-0833, 2021). A site's number counts its element's sites in the structure's order.", "Spin–orbit coupling is left out, which can move the gradients at and beside Pb and Te. In our tests it moved some heavy elements' by next to nothing, and Bi's in Bi₂Se₃ by over half.", "We haven't compared a gradient at Pb with measurement, so the known error doesn't cover it.", "The remaining notes are on the crystal's structure and ground state.", "The gap of an oxide of Zn, Cd, In or tetravalent Sn in r²SCAN is often half the real one."], "structure": {"cell": {"a": 10.112, "b": 5.728, "c": 10.21, "beta": 107.28}, "sites": [["Pb", "8f", 0.1294, 0.2304, 0.6219], ["Cd", "4e", 0, 0.2552, 0.25], ["Te", "4c", 0.25, 0.25, 0], ["O", "8f", 0.0992, 0.1992, 0.0785], ["O", "8f", 0.1553, 0.05, 0.8493], ["O", "8f", 0.1642, 0.4733, 0.3998]], "relaxed_in": "r²SCAN", "starting_structure": "a calculated one from the Open Quantum Materials Database"}, "values": {"sites": {"Pb": {"Vzz_1e21_V_per_m2": -11.0, "asymmetry": 0.31}, "Cd": {"Vzz_1e21_V_per_m2": 4.04, "asymmetry": 0.68}, "Te": {"Vzz_1e21_V_per_m2": -3.85, "asymmetry": 0.75}, "O1": {"Vzz_1e21_V_per_m2": 10.7, "asymmetry": 0.14, "Vzz_axis": "towards a neighbouring Te", "isotope": "17O", "quadrupole_coupling_size_MHz": 6.65, "highest_NQR_line_MHz": 1.99}, "O2": {"Vzz_1e21_V_per_m2": 11.5, "asymmetry": 0.13, "Vzz_axis": "towards a neighbouring Te", "isotope": "17O", "quadrupole_coupling_size_MHz": 7.1, "highest_NQR_line_MHz": 2.12}, "O3": {"Vzz_1e21_V_per_m2": 10.9, "asymmetry": 0.31, "Vzz_axis": "towards a neighbouring Te", "isotope": "17O", "quadrupole_coupling_size_MHz": 6.75, "highest_NQR_line_MHz": 1.99}}}, "ground_state": {"method": "r²SCAN", "program": "dft", "energy_above_hull_meV_per_atom": 5, "magnetic_order": "none"}, "notes_on_the_results": {"notes": ["By Löwdin's projections, O1's p orbital along the axis of Vzz holds 1.53 electrons, and the two across it 1.78 each on average; O2's p orbital along the axis of Vzz holds 1.51 electrons, and the two across it 1.79 each on average; O3's p orbital along the axis of Vzz holds 1.53 electrons, and the two across it 1.78 each on average. These counts move charge from anions to cations, so they compare only between sites with like neighbours, and to about 0.03 electron. In our tests such counts followed large changes of a gradient, but not always those of about 10%."]}, "run_times": {"this_property": ["r²SCAN single point with electric field gradients (20 atoms, 147 k-points): 9 s on 16 vCPUs (AMD EPYC).", "r²SCAN single point (20 atoms, 147 k-points): 15 s on 16 vCPUs (AMD EPYC).", "Together these used 6.4 vCPU-minutes."]}}